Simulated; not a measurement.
{"formula": "LiInSn2Cl6", "space_group": "R3", "property": "orbital make-up of the electronic states", "method": {"name": "r²SCAN+rVV10, with Löwdin's projections of the states", "program": "our DFT code", "known_error": "In our tests on 61 crystals, our DFT code and VASP agreed within 0.05 eV on a centre and 1 point on a share nine times in ten, but another choice of orbitals often changes a share by 10 to 60% of itself, and typically moves a centre by 0.1 eV, or by 0.3 for an early metal's d and 0.7 for a metal's p."}, "notes": ["Our DFT code projects the states on free atoms' orbitals, made orthogonal by Löwdin's method, and our own script averages over energy, so counts and shares are approximate.", "A shell's centre is the mean energy of the middle 80% of its filled states, over all its element's atoms, and its marks are the means around their 10% and 90% points. Its count includes its share of the bonds, so a formally empty shell has one too.", "Energies are from the valence-band top, and states are counted down to −17 eV. A shell may have gaps between its marks, so its centre is a mean and needn't be a level. Weight in a distant band can pull a mark far out, and the centre too.", "The shares of the highest filled and the lowest empty state are means over any states that are degenerate with them. Those within 0.3 eV can differ, since a flatter band nearby can outweigh that state.", "The rest of the states lies in shells that aren't named, such as most elements' outer s, or in no orbital, as between the atoms. Most metals' empty p shells aren't projected on, so their neighbours' counts and shares take in part of that weight.", "These states are calculated without spin–orbit coupling, which would split In 5p and Sn 5p.", "The remaining notes are on the crystal's structure and ground state.", "The gap of a halide in r²SCAN+rVV10 is typically 25 to 35% too narrow, by our tests."], "values": {"filled_shells": {"In 5s": {"electrons_per_atom": 1.9, "centre_eV": -2.63, "lower_mark_eV": -4.9, "upper_mark_eV": -0.8}, "In 5p": {"electrons_per_atom": 0.8, "centre_eV": null, "lower_mark_eV": null, "upper_mark_eV": -1.6}, "Sn 5s": {"electrons_per_atom": 1.9, "centre_eV": -4.93, "lower_mark_eV": -8.6, "upper_mark_eV": -0.7}, "Sn 5p": {"electrons_per_atom": 1.4, "centre_eV": null, "lower_mark_eV": null, "upper_mark_eV": -1.5}, "Cl 3p": {"electrons_per_atom": 5.5, "centre_eV": -3.05, "lower_mark_eV": -4.8, "upper_mark_eV": -1.6}}, "shares_within_0.3_eV_of_the_valence_band_top_percent": {"Cl 3p": 53, "Sn 5s": 31, "Sn 5p": 8, "In 5s": 5, "In 5p": 1, "the rest": 2}, "shares_within_0.3_eV_of_the_conduction_band_bottom_percent": {"Sn 5p": 49, "In 5p": 27, "Cl 3p": 10, "Sn 5s": 1, "In 5s": 1, "the rest": 12}, "shares_of_the_highest_filled_state_percent": {"Cl 3p": 54, "Sn 5s": 33, "Sn 5p": 8, "In 5s": 4, "the rest": 1}, "shares_of_the_lowest_empty_state_percent": {"Sn 5p": 50, "In 5p": 27, "Cl 3p": 9, "the rest": 13}}, "structure": {"cell": {"a": 6.875, "c": 20.762}, "sites": [["Li", "3a", 0, 0, 0], ["In", "3a", 0, 0, 0.4693], ["Sn", "3a", 0, 0, 0.1917], ["Sn", "3a", 0, 0, 0.6602], ["Cl", "9b", 0.0076, 0.3977, 0.5913], ["Cl", "9b", 0.0437, 0.7119, 0.7346]], "relaxed_in": "r²SCAN+rVV10", "starting_structure": "a calculated one from the Alexandria database"}, "ground_state": {"method": "r²SCAN+rVV10", "program": "our DFT code", "energy_above_hull_meV_per_atom": 88, "magnetic_order": "none"}, "notes_on_the_results": {"notes": ["Part of In 5p lies far down, among the s bands, which pull its lower mark down to −15.4 eV, and can pull its centre too, which comes out at −5.13 eV, so neither is given as a value.", "Part of Sn 5p lies far down, among the s bands, which pull its lower mark down to −15.3 eV, and can pull its centre too, which comes out at −5.16 eV, so neither is given as a value."]}, "run_times": {"this_property": ["Our DFT code, r²SCAN+rVV10 single point with density of states (10 atoms, 5×5×5 k-mesh, 10×10×10 k-mesh for the density of states): 99 s on 16 vCPUs (Intel Xeon)."]}}